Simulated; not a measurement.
{"formula": "Ca2RhO3", "space_group": "Immm", "property": "Bader charges", "method": {"name": "r²SCAN, with Bader's analysis of the density", "program": "our DFT code", "known_error": "In our tests on over 100 crystals, our DFT code's and VASP's mean charges of an element differed by 0.01 e in the median, and by about 0.3 e at most, in perchlorates, where our DFT code's match a calculation with all the electrons."}, "notes": ["Sites are numbered by element in the order of the structure's list, and are given only where an element's atoms differ by 0.05 e or more.", "A Bader charge is not an oxidation state: in a salt it's usually smaller, and in an alloy it also counts how the atoms share the space.", "Our own script averages the atoms' charges, and gives any maximum of the density on a bond between two like atoms of a non-metal or metalloid to those atoms.", "Electrons between the atoms, as in an electride, count as an atom's unless the density has a maximum there.", "The remaining notes are on the crystal's structure and ground state.", "Without a U, r²SCAN can turn an insulating oxide or halide with moments into a metal.", "r²SCAN can give a metal moments that are too large, or that the real one lacks, and can choose the wrong order."], "caution": "The crystal's structure or ground state is in some doubt; see the notes after the results.", "structure": {"cell": {"a": 3.267, "b": 3.808, "c": 12.477}, "sites": [["Ca", "4i", 0, 0, 0.3481], ["Rh", "2a", 0, 0, 0], ["O", "2d", 0.5, 0, 0.5], ["O", "4i", 0, 0, 0.1658]], "relaxed_in": "r²SCAN", "starting_structure": "a calculated one from the Alexandria database"}, "values": {"mean_charges_e": {"Ca": 1.55, "Rh": 0.79, "O": -1.3}, "charges_of_unlike_sites_e": {"O1": -1.17, "O2": -1.36}, "mean_basin_volumes_Å3": {"Ca": 11.5, "Rh": 15.6, "O": 13.0}}, "ground_state": {"method": "r²SCAN", "program": "our DFT code", "energy_above_hull_meV_per_atom": 89, "magnetic_order": "ferromagnetic", "kind_of_order_is_decided_in_this_method": false}, "notes_on_the_results": {"notes": ["The remaining notes are on the crystal's structure and ground state.", "The magnetic order is undecided, since the lowest states are too close to rank with confidence.", "The ground state leaves out spin–orbit coupling, which is strong on Rh, and can change or remove the moments, and with them the order and any gap."]}, "run_times": {"this_property": ["Our DFT code, r²SCAN single point with Bader charges (6 atoms, 1,200 k-points, spin-polarised): 40 s on 4 vCPUs (AMD EPYC)."]}}